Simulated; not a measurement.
{"formula": "Rb3LiCd2H8", "space_group": "P-3m1", "property": "band gap", "method": {"name": "HSE06, without phonons or spin–orbit coupling, but for the values that name the coupling", "program": "dft", "known_error": "In our tests on crystals other than halides to which it gave 4 to 6 eV, HSE06 missed 14 measured band gaps by 0.4 eV on average, nearly always too narrow, and 28 edges of absorption by as much, either way."}, "notes": ["HSE06's band edges were sought on its k-mesh, at points where the ground state's bands lie at or near their edges, and where its own levels pointed to a narrower gap. So a place that symmetry doesn't fix is usually taken from those bands, and is only rough.", "Coordinates of k are in the reciprocal axes of the conventional cell."], "values": {"band_gap_eV": 4.7, "gap_type": "indirect", "valence_top_at": "near k = (0.08, 0.08, 0)", "conduction_bottom_at": "K", "least_direct_gap_eV": 5.1, "least_direct_gap_at": "near k = (0, 0, 0.4)", "band_gap_with_spin_orbit_eV": 4.7}, "structure": {"cell": {"a": 5.998, "c": 7.949}, "sites": [["Rb", "1a", 0, 0, 0], ["Rb", "2d", "1/3", "2/3", 0.3295], ["Li", "1b", 0, 0, 0.5], ["Cd", "2d", "1/3", "2/3", 0.7592], ["H", "2d", "1/3", "2/3", 0.9824], ["H", "6i", 0.1689, 0.8311, 0.6643]], "relaxed_in": "r²SCAN", "starting_structure": "a calculated one from the Alexandria database"}, "ground_state": {"method": "r²SCAN", "program": "dft", "energy_above_hull_meV_per_atom": 27, "band_gap_eV": 4.17, "magnetic_order": "none"}, "notes_on_the_results": {"notes": ["Spin–orbit coupling doesn't change the gap in r²SCAN on this structure, and so is taken not to change HSE06's."]}, "run_times": {"this_property": ["HSE06 single point with band energies (14 atoms, 36 k-points, bands at 6 k-points): 34 s on 16 vCPUs (Intel Xeon).", "r²SCAN+SOC single point with band energies (14 atoms, 36 k-points, with a search for the band edges over many further k-points): 19 s on 16 vCPUs (Intel Xeon).", "Together these used 14 vCPU-minutes.", "Of these, the runs added for a study of the band edges with spin–orbit coupling (methods run: r²SCAN+SOC) used 5.1 vCPU-minutes.", "A calculation may also rest on runs that weren't added for it."]}}